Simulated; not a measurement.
{"formula": "HgScNpO6", "space_group": "P312", "property": "refractive index and optical absorption", "method": {"name": "r²SCAN by independent particles, moved to HSE06's gap, without excitons, local fields, phonons or spin–orbit coupling", "program": "dft", "known_error": "In our tests on 54 crystals with direct gaps over 1.2 eV, it missed the refractive index measured below the gap by 3% on average, while Abbe numbers were about a quarter too high, and absorption near the edge was often only half the measured."}, "notes": ["The onsets share the error of HSE06's gap. In our three tests on gaps that end in an empty f level, HSE06 without spin–orbit coupling lay 0 to 1.1 eV above the measured optical gap.", "Coordinates of k are in the reciprocal axes of the conventional cell.", "The remaining notes are on the crystal's structure and ground state.", "Where empty 5f levels set the gap, that in r²SCAN can be far narrower than a hybrid functional's, and we haven't tested it against measurement.", "With spin–orbit coupling a gap in r²SCAN is usually too narrow, so it needn't be nearer the real one than the gap without."], "caution": "Some of these results are doubtful; see the notes after them.", "structure": {"cell": {"a": 5.538, "c": 4.707}, "sites": [["Hg", "1a", 0, 0, 0], ["Sc", "1d", "1/3", "2/3", 0.5], ["Np", "1f", "2/3", "1/3", 0.5], ["O", "6l", 0.368, 0.0121, 0.7221]], "relaxed_in": "r²SCAN", "starting_structure": "a calculated one from the Alexandria database"}, "values": {"refractive_index_at_long_wavelengths": 2.27, "electronic_permittivity": 5.15, "refractive_index_at_589_nm": 2.38, "refractive_index_at_589_nm_by_polarisation": {"across c": 2.45, "along c": 2.24}, "birefringence_at_long_wavelengths": 0.182, "birefringence_at_589_nm": 0.209, "abbe_number": 13, "onset_of_direct_absorption_at_1_per_μm_eV": 2.83, "onset_above_band_gap_eV": 0.22, "onset_of_direct_absorption_at_10_per_μm_eV": 3.73, "direct_absorption_at_589_nm_per_μm": 0, "efficiency_of_an_ideal_solar_cell_0.5_μm_thick_by_direct_absorption_percent": 5.8}, "ground_state": {"method": "r²SCAN", "program": "dft", "energy_above_hull_meV_per_atom": 104, "magnetic_order": "none"}, "notes_on_the_results": {"notes": ["Every transition is moved up by 1.61 eV, which makes the least direct gap 2.82 eV, as in HSE06. The band gap in HSE06 is 2.61 eV, and without phonons nothing is absorbed between the two.", "The transition across r²SCAN's least direct gap, at a point near k = (0.32, 0.32, 0.26), is weak: its Kane energy 2|p|²/m is 0.02 eV, as a mean over polarisations (0.03 across c and 0.00 along c). No transition at that point up to 3.0 eV higher has a mean Kane energy of 1 eV.", "Some polarisation reaches 1 per μm at 2.82 eV, and at 3.00 eV all of them do, a spread of 0.17 eV. By axis, it is first reached at 2.82 eV across c and 3.00 eV along c.", "Up to 10 eV, the mean ε₂, smoothed by 0.1 eV, has 5 peaks, of which the lowest in energy and the most prominent are 0.65 at 3.1 eV, 4.6 at 4.2 eV, 4.1 at 5.0 eV and 7.6 at 6.8 eV.", "Sunlight (AM1.5G) offers 5.0 mA/cm² above the band gap of 2.61 eV, of which a film 500 nm thick on a mirror, with no reflection at its front, absorbs 2.7 by direct transitions. With only the radiative loss of a perfect absorber with that gap, a film's efficiency would be 5.8%. That is as uncertain as the absorption near the edge.", "The shift exceeds the gap that it corrects, so the strength of the absorption near the edge is uncertain. With an empty 5f shell, the real absorption can begin far under HSE06's gap. UO₃'s begins about 1 eV under it (Wei et al., Chem. Sci. 16, 6744, 2025), and uranyl salts absorb from 2.5 eV (Skrodzki et al., Sci. Rep. 8, 11629, 2018), though our HSE06 gives UO₂F₂ a gap of 5.0 eV. If p, d or f levels of Hg and Np form a band edge, spin–orbit coupling mixes them, which can brighten a weak or forbidden transition, though not one that parity forbids, and can shrink the spread between polarisations. r²SCAN misplaces the f levels of Np, so the transitions from or to them are unreliable.", "Spin–orbit coupling, which is left out, narrows the least direct gap by 0.49 eV, and may move the onsets by as much. The Abbe number would be lower, with the edge so near to blue light. A solar cell's efficiency could be far from this one."]}, "run_times": {"this_property": ["HSE06 single point with band energies (9 atoms, 150 k-points, bands at 4 k-points): 47 s on 16 vCPUs (Intel Xeon).", "r²SCAN single point with independent-particle optics, 2 runs (9 atoms, 150 k-points): 22 s (1 k-point for the optics, 30 empty bands) and 4.1 min (45 empty bands, k·p interpolation between the k-points) on 4 vCPUs (Intel Xeon).", "Together these used 30 vCPU-minutes."]}}